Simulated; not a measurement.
{"formula": "(NH4)2SiF6", "space_group": "P6_3mc", "property": "spin–orbit splittings at the band edges", "method": {"name": "r²SCAN with spin–orbit coupling", "program": "dft", "known_error": "In our tests on 11 semiconductors with no atom heavier than tellurium, r²SCAN's split-off energies were typically 5% under the measured ones (in Carrier and Wei, arXiv:cond-mat/0403409), while its gaps are usually too narrow, and its spin splittings have had only one test against measurement (Sakano et al., arXiv:1205.3005)."}, "notes": ["The bands, and so the gap, were made self-consistent with spin–orbit coupling, with no atom moved.", "The remaining notes are on the crystal's structure and ground state.", "In a crystal of molecules, the gap in r²SCAN+rVV10 was typically 35 to 45% narrower than by G₀W₀ in our tests."], "values": {"r²SCAN_gap_without_the_coupling_eV": 7.92, "r²SCAN_gap_with_the_coupling_eV": 7.91, "valence_top_at": "Γ", "conduction_bottom_at": "Γ", "valence_spin_splitting_meV": 0, "valence_spin_splitting_coefficient_α_eV_Å": "under 0.05", "conduction_spin_splitting_meV": 0, "conduction_spin_splitting_coefficient_α_eV_Å": "under 0.05"}, "structure": {"cell": {"a": 5.723, "c": 9.148}, "sites": [["N", "2a", 0, 0, 0], ["N", "2b", "1/3", "2/3", 0.2238], ["H", "2a", 0, 0, 0.3884], ["H", "2b", "1/3", "2/3", 0.3352], ["H", "6c", 0.0974, 0.9026, 0.5366], ["H", "6c", 0.4302, 0.5698, 0.1862], ["Si", "2b", "1/3", "2/3", 0.8499], ["F", "6c", 0.1931, 0.8069, 0.7424], ["F", "6c", 0.4734, 0.5266, 0.9563]], "relaxed_in": "r²SCAN+rVV10", "starting_structure": "a measured one from the Crystallography Open Database"}, "ground_state": {"method": "r²SCAN+rVV10", "program": "dft", "energy_above_hull_meV_per_atom": 0, "magnetic_order": "none"}, "notes_on_the_results": {"notes": ["Without the coupling, neither edge is a threefold level that lies clear of the other bands, so no split-off energy is given.", "Spins at the valence edge: the band's two branches lie within 1 meV of each other. Near Γ they have no splitting that is linear in k, or one with a coefficient under 0.05 eV Å.", "Spins at the conduction edge: the band's two branches lie within 1 meV of each other. Near Γ they have no splitting that is linear in k, or one with a coefficient under 0.05 eV Å.", "The remaining notes are on the crystal's structure and ground state.", "Its volume ends 10% smaller than in the measured structure from which it began. The calculation leaves out thermal and zero-point expansion."]}, "run_times": {"this_property": ["r²SCAN single point, 2 runs (34 atoms): 13 s (48 k-points) and 23 s (196 k-points) on 4 vCPUs (AMD EPYC).", "r²SCAN single point with band energies (34 atoms, 48 k-points, bands at 48 k-points): 11 s on 16 vCPUs (AMD EPYC).", "r²SCAN single point with band energies (34 atoms, 48 k-points, bands at 3 k-points): 14 s on 4 vCPUs (AMD EPYC).", "r²SCAN+SOC single point with band energies (34 atoms, 48 k-points, with a search for the band edges over many further k-points): 35 s on 16 vCPUs (AMD EPYC).", "Together these used 16 vCPU-minutes."]}}